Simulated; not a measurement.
{"formula": "LiCa2CoN2", "space_group": "P4_2/mnm", "property": "refractive index and optical absorption", "method": {"name": "r²SCAN by independent particles, moved to HSE06's gap, without excitons, local fields, phonons or spin–orbit coupling", "program": "dft", "known_error": "We have no test on magnets, and in our tests on 54 other crystals with direct gaps over 1.2 eV, it missed the refractive index measured below the gap by 3% on average."}, "notes": ["HSE06 can open a false gap in a magnetic chalcogenide, pnictide or intermetallic compound of V, Cr, Fe, Co or Ni that is really a metal, or make a real gap far too wide: in one of our tests three times the measured one.", "The onsets share the error of HSE06's gap. In our tests on 44 magnetic insulators of 3d metals, HSE06 missed the measured gap, mostly an edge of absorption, by 0.7 eV on average, and was usually too wide.", "Coordinates of k are in the reciprocal axes of the conventional cell.", "The remaining notes are on the crystal's structure and ground state.", "r²SCAN can choose the wrong magnetic order, or give one to a crystal that really has none."], "caution": "Some of these results are doubtful; see the notes after them.", "structure": {"cell": {"a": 5.231, "c": 6.7}, "sites": [["Li", "2a", 0, 0, 0], ["Ca", "4d", 0, 0.5, 0.25], ["Co", "2b", 0, 0, 0.5], ["N", "4f", 0.26, 0.26, 0]], "relaxed_in": "r²SCAN", "starting_structure": "a guess, made by putting other elements into another crystal's structure, and relaxing or resizing it with learned potentials"}, "values": {"refractive_index_at_long_wavelengths": 2.48, "electronic_permittivity": 6.16, "refractive_index_at_589_nm": 2.87, "refractive_index_at_589_nm_by_polarisation": {"across c": 2.89, "along c": 2.82}, "birefringence_at_long_wavelengths": 0.029, "birefringence_at_589_nm": 0.074, "abbe_number": null, "onset_of_direct_absorption_at_1_per_μm_eV": 2.29, "onset_above_band_gap_eV": 0.14, "onset_of_direct_absorption_at_10_per_μm_eV": 2.35, "direct_absorption_at_589_nm_per_μm": 0, "efficiency_of_an_ideal_solar_cell_0.5_μm_thick_by_direct_absorption_percent": 15.5}, "ground_state": {"method": "r²SCAN", "program": "dft", "energy_above_hull_meV_per_atom": 0, "magnetic_order": "ferromagnetic"}, "notes_on_the_results": {"notes": ["Every transition is moved up by 1.23 eV, which makes the least direct gap 2.29 eV, as in HSE06. The band gap in HSE06 is 2.15 eV, and without phonons nothing is absorbed between the two.", "The transition across r²SCAN's least direct gap, at a point near k = (0.07, 0.07, 0), is weak: its Kane energy 2|p|²/m is 0.20 eV, as a mean over polarisations (0.30 across c and 0.00 along c). The first transition at that point whose mean Kane energy is 1 eV or more lies 1.17 eV higher. But absorption is strong just above that gap, so the transition across the least direct gap doesn't describe the edge.", "The polarisations' onsets lie close together: their spread, from where one reaches 1 per μm to where all do, is 0.02 eV.", "Up to 9 eV, the mean ε₂, smoothed by 0.1 eV, has peaks of 7.6 at 4.6 eV and 7.5 at 5.2 eV.", "The mean index rises by 0.0546 from 656 to 486 nm, for an Abbe number of 34.3, which doesn't count, since the crystal absorbs at or near those wavelengths.", "Sunlight (AM1.5G) offers 11.6 mA/cm² above the band gap of 2.15 eV, of which a film 500 nm thick on a mirror, with no reflection at its front, absorbs 9.1 by direct transitions. With only the radiative loss of a perfect absorber with that gap, a film's efficiency would be 15.5%. That is as uncertain as the absorption near the edge.", "The shift exceeds the gap that it corrects, so the strength of the absorption near the edge is uncertain. Where that absorption is strong, the index is uncertain too, even at long wavelengths. In a magnet one shift for all transitions is crude, and those within an ion's own shell, which colour many such crystals, are missing.", "The remaining notes are on the crystal's structure and ground state.", "Without a U, the gap in r²SCAN of a compound with moments on an open d shell can be several times too narrow."]}, "run_times": {"this_property": ["HSE06 single point with band energies (12 atoms, 48 k-points, bands at 4 k-points, spin-polarised): 38 s on 16 vCPUs (Intel Xeon).", "r²SCAN single point with independent-particle optics (12 atoms, 256 k-points, 121 bands, k·p interpolation between the k-points, spin-polarised): 3.5 min on 4 vCPUs (Intel Xeon).", "r²SCAN single point with independent-particle optics (12 atoms, 256 k-points, 1 k-point for the optics, 47 empty bands, spin-polarised): 2.0 min on 4 vCPUs (Intel Xeon).", "Together these used 32 vCPU-minutes."]}}